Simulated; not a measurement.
{"material": "amorphous Si₀.₉Zr₀.₁O₁.₂₂N₀.₅₂ on GaN", "family": "amorphous insulators on GaN and silicon carbide", "design": {"channel": "GaN", "host": "Si", "guest": "Zr", "share": 0.1, "nitrogen": 0.3}, "what": "one periodic stack of amorphous Si₀.₉Zr₀.₁O₁.₂₂N₀.₅₂ and GaN(0001), with two interfaces", "formula": "Ga120Zr5H18N146O62Si41", "method": "Quenched from the melt with the learned potential PET-MAD, and partly relaxed in r²SCAN with the channel's inner planes held. The barriers use this stack's line-up, HSE06 edges for the channel, and dielectric-dependent PBE0 edges for the vibrating glass. The channel is two mirrored halves, whose backs are capped with hydrogen and face each other across a gap.", "check_against_measurements": {"summary": "Barriers for holes were compared with 18 photoemission values from three groups, mostly of simple oxides on GaN. A change of insulator within one group's values was 0.63 eV off, against 1.03 eV for predicting no change, but among the metal oxides alone it was hardly better than predicting no change. Barriers for electrons failed the same check (1.6 eV off, no better than no change), and oxynitrides, the interface's own dipole and the other properties are unchecked.", "properties": {"barrier for holes": {"bar": "missed, with an error in a change of 0.63 eV, where 0.5 was allowed and predicting no change gives 1.03", "least_change_taken_as_resolved": "0.65 eV"}}, "failed": {"barrier for electrons": "an error in a change of 1.63 eV, against a bar of 0.50 and 1.60 for predicting no change"}}, "known_limit": "Against 12 measured cases on GaN and SiC, ten of this method's conduction edges were within about 0.8 eV, as often high as low. MgO's was about 3 eV too low, and that of an oxide of Al and Ti 1.5 eV too high. So a change in the barrier for electrons between insulators was no better than predicting none.", "caveats": ["By our own rule, a cell is partly crystallised if its cations' strongest Bragg peak is over half a perfect crystal's. Glassy ones have 0.15 to 0.4 of it, and some lie between.", "The hybrid's gaps of these glasses can miss those of real films by about 2 eV either way. Silica's is 9.9 eV against a measured 8.9 (Afanas'ev and Stesmans, 2000), and MgO's barriers on GaN are 2.3 eV for holes and 0.1 for electrons, against a measured 1.2 and 2.8 (Supardan and colleagues, 2019)."], "against_photoemission": "This very pair wasn't compared. In the check's SiO₂ on GaN, the barrier for holes is within 0.1 eV of the median of 2 series of measurements (whose values span 1.2 eV). Nitrogen moves the valence edge, and this design may miss by another amount.", "quench_ps": 13.8, "partly_crystallised": false, "strongest_bragg_peak_of_the_cations": 0.2, "barriers_ev": {"electrons": 2.607, "holes": 0.932}, "r2scan_gap_at_one_k_point_ev": 1.83, "largest_force_left_ev_angstrom": 0.104, "structure_from_learned_potential": {"lattice_angstrom": [[9.567, 5.524, 0.0], [-9.567, 5.524, 0.0], [0.0, 0.0, 46.918]], "sites_fractional": [["Ga", 0.0051, 0.5076, 0.5986], ["Ga", 0.1668, 0.8399, 0.5987], ["Ga", 0.0139, 0.0219, 0.5965], ["Ga", 0.1648, 0.3239, 0.598], ["Ga", 0.3417, 0.6823, 0.6018], ["Ga", 0.3422, 0.1666, 0.597], ["Ga", 0.5095, 0.5133, 0.6035], ["Ga", 0.6784, 0.8409, 0.5976], ["Ga", 0.5042, 0.0052, 0.5939], ["Ga", 0.6729, 0.3445, 0.5959], ["Ga", 0.8392, 0.6748, 0.5952], ["Ga", 0.8321, 0.1723, 0.5968], ["N", 0.1729, 0.6743, 0.5857], ["N", 0.3362, 0.9987, 0.5827], ["N", 0.182, 0.1748, 0.5809], ["N", 0.3334, 0.5049, 0.5896], ["N", 0.5093, 0.8388, 0.5844], ["N", 0.5038, 0.3439, 0.5858], ["N", 0.6673, 0.6707, 0.5835], ["N", 0.842, 0.012, 0.584], ["N", 0.6698, 0.174, 0.5826], ["N", 0.8412, 0.5073, 0.5833], ["N", 0.0052, 0.8478, 0.5842], ["N", 0.003, 0.3365, 0.5858], ["Ga", 0.1682, 0.6681, 0.5436], ["Ga", 0.3327, 0.9997, 0.5418], ["Ga", 0.1684, 0.1675, 0.541], ["Ga", 0.3344, 0.5011, 0.5448], ["Ga", 0.5009, 0.8329, 0.5427], ["Ga", 0.4998, 0.3355, 0.5435], ["Ga", 0.6655, 0.6662, 0.5427], ["Ga", 0.8342, 0.0011, 0.5423], ["Ga", 0.6673, 0.1677, 0.5415], ["Ga", 0.8347, 0.5008, 0.5421], ["Ga", 0.0013, 0.8357, 0.5425], ["Ga", 0.0006, 0.3339, 0.5431], ["N", 0.0, 0.5, 0.529], ["N", 0.1667, 0.8333, 0.529], ["N", 0.0, 0.0, 0.529], ["N", 0.1667, 0.3333, 0.529], ["N", 0.3333, 0.6667, 0.529], ["N", 0.3333, 0.1667, 0.529], ["N", 0.5, 0.5, 0.529], ["N", 0.6667, 0.8333, 0.529], ["N", 0.5, 0.0, 0.529], ["N", 0.6667, 0.3333, 0.529], ["N", 0.8333, 0.6667, 0.529], ["N", 0.8333, 0.1667, 0.529], ["Ga", 0.0, 0.5, 0.4873], ["Ga", 0.1667, 0.8333, 0.4873], ["Ga", 0.0, 0.0, 0.4873], ["Ga", 0.1667, 0.3333, 0.4873], ["Ga", 0.3333, 0.6667, 0.4873], ["Ga", 0.3333, 0.1667, 0.4873], ["Ga", 0.5, 0.5, 0.4873], ["Ga", 0.6667, 0.8333, 0.4873], ["Ga", 0.5, 0.0, 0.4873], ["Ga", 0.6667, 0.3333, 0.4873], ["Ga", 0.8333, 0.6667, 0.4873], ["Ga", 0.8333, 0.1667, 0.4873], ["N", 0.1667, 0.6667, 0.4737], ["N", 0.3333, 1.0, 0.4737], ["N", 0.1667, 0.1667, 0.4737], ["N", 0.3333, 0.5, 0.4737], ["N", 0.5, 0.8333, 0.4737], ["N", 0.5, 0.3333, 0.4737], ["N", 0.6667, 0.6667, 0.4737], ["N", 0.8333, 1.0, 0.4737], ["N", 0.6667, 0.1667, 0.4737], ["N", 0.8333, 0.5, 0.4737], ["N", 0.0, 0.8333, 0.4737], ["N", 1.0, 0.3333, 0.4737], ["Ga", 0.1667, 0.6667, 0.4319], ["Ga", 0.3333, 1.0, 0.4319], ["Ga", 0.1667, 0.1667, 0.4319], ["Ga", 0.3333, 0.5, 0.4319], ["Ga", 0.5, 0.8333, 0.4319], ["Ga", 0.5, 0.3333, 0.4319], ["Ga", 0.6667, 0.6667, 0.4319], ["Ga", 0.8333, 1.0, 0.4319], ["Ga", 0.6667, 0.1667, 0.4319], ["Ga", 0.8333, 0.5, 0.4319], ["Ga", 0.0, 0.8333, 0.4319], ["Ga", 1.0, 0.3333, 0.4319], ["N", 0.0, 0.5, 0.4183], ["N", 0.1667, 0.8333, 0.4183], ["N", 0.0, 0.0, 0.4183], ["N", 0.1667, 0.3333, 0.4183], ["N", 0.3333, 0.6667, 0.4183], ["N", 0.3333, 0.1667, 0.4183], ["N", 0.5, 0.5, 0.4183], ["N", 0.6667, 0.8333, 0.4183], ["N", 0.5, 0.0, 0.4183], ["N", 0.6667, 0.3333, 0.4183], ["N", 0.8333, 0.6667, 0.4183], ["N", 0.8333, 0.1667, 0.4183], ["Ga", 0.0, 0.5, 0.3766], ["Ga", 0.1667, 0.8333, 0.3766], ["Ga", 0.0, 0.0, 0.3766], ["Ga", 0.1667, 0.3333, 0.3766], ["Ga", 0.3333, 0.6667, 0.3766], ["Ga", 0.3333, 0.1667, 0.3766], ["Ga", 0.5, 0.5, 0.3766], ["Ga", 0.6667, 0.8333, 0.3766], ["Ga", 0.5, 0.0, 0.3766], ["Ga", 0.6667, 0.3333, 0.3766], ["Ga", 0.8333, 0.6667, 0.3766], ["Ga", 0.8333, 0.1667, 0.3766], ["N", 0.1667, 0.6667, 0.3629], ["N", 0.3333, 1.0, 0.3629], ["N", 0.1667, 0.1667, 0.3629], ["N", 0.3333, 0.5, 0.3629], ["N", 0.5, 0.8333, 0.3629], ["N", 0.5, 0.3333, 0.3629], ["N", 0.6667, 0.6667, 0.3629], ["N", 0.8333, 1.0, 0.3629], ["N", 0.6667, 0.1667, 0.3629], ["N", 0.8333, 0.5, 0.3629], ["N", 0.0, 0.8333, 0.3629], ["N", 1.0, 0.3333, 0.3629], ["H", 0.3333, 1.0, 0.3412], ["H", 0.1667, 0.1667, 0.3412], ["H", 0.3333, 0.5, 0.3412], ["H", 0.5, 0.8333, 0.3412], ["H", 0.6667, 0.6667, 0.3412], ["H", 0.6667, 0.1667, 0.3412], ["H", 0.8333, 0.5, 0.3412], ["H", 0.0, 0.8333, 0.3412], ["H", 1.0, 0.3333, 0.3412], ["Ga", 0.0014, 0.4984, 0.0034], ["Ga", 0.1719, 0.8278, 0.0005], ["Ga", 0.004, 0.9965, 0.002], ["Ga", 0.1645, 0.3217, 1.0], ["Ga", 0.3285, 0.6532, 0.998], ["Ga", 0.3455, 0.1669, 0.9943], ["Ga", 0.4995, 0.495, 0.9997], ["Ga", 0.6685, 0.8295, 0.0005], ["Ga", 0.4981, 0.9929, 0.9992], ["Ga", 0.6661, 0.3318, 0.0028], ["Ga", 0.834, 0.6641, 0.0013], ["Ga", 0.8313, 0.1688, 0.9997], ["N", 0.1705, 0.6596, 0.0151], ["N", 0.3346, 0.9992, 0.0125], ["N", 0.1758, 0.1618, 0.0128], ["N", 0.3305, 0.4916, 0.0135], ["N", 0.4966, 0.8239, 0.0119], ["N", 0.4999, 0.329, 0.014], ["N", 0.6656, 0.6608, 0.0143], ["N", 0.8343, 0.0027, 0.0136], ["N", 0.6631, 0.162, 0.0137], ["N", 0.8331, 0.4973, 0.0153], ["N", 0.0037, 0.8298, 0.0148], ["N", 0.0015, 0.3299, 0.0137], ["Ga", 0.1681, 0.6663, 0.056], ["Ga", 0.3334, 0.0013, 0.0543], ["Ga", 0.1694, 0.1663, 0.0547], ["Ga", 0.333, 0.4994, 0.0549], ["Ga", 0.499, 0.8316, 0.0545], ["Ga", 0.4986, 0.3322, 0.0552], ["Ga", 0.6662, 0.6654, 0.0555], ["Ga", 0.8334, 0.0007, 0.0552], ["Ga", 0.666, 0.1655, 0.0554], ["Ga", 0.8331, 0.5002, 0.0564], ["Ga", 0.0009, 0.8329, 0.0558], ["Ga", 0.0006, 0.3324, 0.0555], ["N", 0.0, 0.5, 0.069], ["N", 0.1667, 0.8333, 0.069], ["N", 0.0, 0.0, 0.069], ["N", 0.1667, 0.3333, 0.069], ["N", 0.3333, 0.6667, 0.069], ["N", 0.3333, 0.1667, 0.069], ["N", 0.5, 0.5, 0.069], ["N", 0.6667, 0.8333, 0.069], ["N", 0.5, 0.0, 0.069], ["N", 0.6667, 0.3333, 0.069], ["N", 0.8333, 0.6667, 0.069], ["N", 0.8333, 0.1667, 0.069], ["Ga", 0.0, 0.5, 0.1107], ["Ga", 0.1667, 0.8333, 0.1107], ["Ga", 0.0, 0.0, 0.1107], ["Ga", 0.1667, 0.3333, 0.1107], ["Ga", 0.3333, 0.6667, 0.1107], ["Ga", 0.3333, 0.1667, 0.1107], ["Ga", 0.5, 0.5, 0.1107], ["Ga", 0.6667, 0.8333, 0.1107], ["Ga", 0.5, 0.0, 0.1107], ["Ga", 0.6667, 0.3333, 0.1107], ["Ga", 0.8333, 0.6667, 0.1107], ["Ga", 0.8333, 0.1667, 0.1107], ["N", 0.1667, 0.6667, 0.1244], ["N", 0.3333, 1.0, 0.1244], ["N", 0.1667, 0.1667, 0.1244], ["N", 0.3333, 0.5, 0.1244], ["N", 0.5, 0.8333, 0.1244], ["N", 0.5, 0.3333, 0.1244], ["N", 0.6667, 0.6667, 0.1244], ["N", 0.8333, 1.0, 0.1244], ["N", 0.6667, 0.1667, 0.1244], ["N", 0.8333, 0.5, 0.1244], ["N", 0.0, 0.8333, 0.1244], ["N", 1.0, 0.3333, 0.1244], ["Ga", 0.1667, 0.6667, 0.1661], ["Ga", 0.3333, 1.0, 0.1661], ["Ga", 0.1667, 0.1667, 0.1661], ["Ga", 0.3333, 0.5, 0.1661], ["Ga", 0.5, 0.8333, 0.1661], ["Ga", 0.5, 0.3333, 0.1661], ["Ga", 0.6667, 0.6667, 0.1661], ["Ga", 0.8333, 1.0, 0.1661], ["Ga", 0.6667, 0.1667, 0.1661], ["Ga", 0.8333, 0.5, 0.1661], ["Ga", 0.0, 0.8333, 0.1661], ["Ga", 1.0, 0.3333, 0.1661], ["N", 0.0, 0.5, 0.1797], ["N", 0.1667, 0.8333, 0.1797], ["N", 0.0, 0.0, 0.1797], ["N", 0.1667, 0.3333, 0.1797], ["N", 0.3333, 0.6667, 0.1797], ["N", 0.3333, 0.1667, 0.1797], ["N", 0.5, 0.5, 0.1797], ["N", 0.6667, 0.8333, 0.1797], ["N", 0.5, 0.0, 0.1797], ["N", 0.6667, 0.3333, 0.1797], ["N", 0.8333, 0.6667, 0.1797], ["N", 0.8333, 0.1667, 0.1797], ["Ga", 0.0, 0.5, 0.2214], ["Ga", 0.1667, 0.8333, 0.2214], ["Ga", 0.0, 0.0, 0.2214], ["Ga", 0.1667, 0.3333, 0.2214], ["Ga", 0.3333, 0.6667, 0.2214], ["Ga", 0.3333, 0.1667, 0.2214], ["Ga", 0.5, 0.5, 0.2214], ["Ga", 0.6667, 0.8333, 0.2214], ["Ga", 0.5, 0.0, 0.2214], ["Ga", 0.6667, 0.3333, 0.2214], ["Ga", 0.8333, 0.6667, 0.2214], ["Ga", 0.8333, 0.1667, 0.2214], ["N", 0.1667, 0.6667, 0.2351], ["N", 0.3333, 1.0, 0.2351], ["N", 0.1667, 0.1667, 0.2351], ["N", 0.3333, 0.5, 0.2351], ["N", 0.5, 0.8333, 0.2351], ["N", 0.5, 0.3333, 0.2351], ["N", 0.6667, 0.6667, 0.2351], ["N", 0.8333, 1.0, 0.2351], ["N", 0.6667, 0.1667, 0.2351], ["N", 0.8333, 0.5, 0.2351], ["N", 0.0, 0.8333, 0.2351], ["N", 1.0, 0.3333, 0.2351], ["H", 0.3333, 1.0, 0.2568], ["H", 0.1667, 0.1667, 0.2568], ["H", 0.3333, 0.5, 0.2568], ["H", 0.5, 0.8333, 0.2568], ["H", 0.6667, 0.6667, 0.2568], ["H", 0.6667, 0.1667, 0.2568], ["H", 0.8333, 0.5, 0.2568], ["H", 0.0, 0.8333, 0.2568], ["H", 1.0, 0.3333, 0.2568], ["Zr", 0.2583, 0.4326, 0.873], ["Si", 0.8656, 0.1571, 0.7996], ["N", 0.4621, 0.8504, 0.7826], ["O", 0.764, 0.1337, 0.6378], ["O", 0.3753, 0.5091, 0.6941], ["O", 0.5108, 0.0341, 0.635], ["Si", 0.9047, 0.7145, 0.6994], ["Si", 0.6338, 0.0667, 0.7063], ["O", 0.9837, 0.7162, 0.8598], ["O", 0.7028, 0.8205, 0.9629], ["O", 0.1788, 0.5649, 0.783], ["O", 0.3367, 0.0013, 0.7637], ["N", 0.6012, 0.9467, 0.6782], ["O", 0.8301, 0.6721, 0.6331], ["Si", 0.7956, 0.1263, 0.863], ["O", 0.0302, 0.6742, 0.9169], ["Si", 0.2369, 0.9764, 0.6571], ["Zr", 0.2545, 0.7382, 0.9254], ["N", 0.1663, 0.7686, 0.963], ["O", 0.8271, 0.8267, 0.9158], ["O", 0.5423, 0.4032, 0.6872], ["Si", 0.5476, 0.4053, 0.8772], ["Si", 0.5798, 0.3006, 0.7048], ["O", 0.3375, 0.9304, 0.6755], ["N", 0.7178, 0.9834, 0.8863], ["O", 0.1971, 0.0993, 0.738], ["N", 0.2325, 0.5183, 0.8332], ["O", 0.4772, 0.9776, 0.8703], ["O", 0.4868, 0.9796, 0.9605], ["O", 0.058, 0.0367, 0.8224], ["O", 0.0142, 0.5668, 0.8195], ["N", 0.987, 0.9914, 0.9615], ["O", 0.9579, 0.3254, 0.8063], ["N", 0.1595, 0.0585, 0.6779], ["Si", 0.4415, 0.0606, 0.9379], ["O", 0.4331, 0.2698, 0.7686], ["Si", 0.015, 0.5295, 0.6698], ["O", 0.1675, 0.5576, 0.6813], ["O", 0.818, 0.8109, 0.8157], ["N", 0.6953, 0.5005, 0.8564], ["Si", 0.8516, 0.3524, 0.72], ["O", 0.7213, 0.9056, 0.7579], ["Si", 0.5356, 0.3638, 0.9434], ["O", 0.306, 0.3469, 0.6541], ["Si", 0.3779, 0.8833, 0.7549], ["N", 0.8677, 0.6951, 0.9606], ["O", 0.7169, 0.1118, 0.7842], ["O", 0.6743, 0.3217, 0.6345], ["Si", 0.4513, 0.461, 0.67], ["O", 0.3048, 0.5925, 0.9579], ["O", 0.4845, 0.2346, 0.8715], ["N", 0.6115, 0.44, 0.9111], ["O", 0.8891, 0.0729, 0.6739], ["N", 0.7291, 0.8572, 0.6368], ["Si", 0.8909, 0.9788, 0.7559], ["O", 0.1295, 0.5029, 0.8952], ["O", 0.951, 0.1109, 0.7785], ["Si", 0.0971, 0.4807, 0.8119], ["Si", 0.535, 0.8718, 0.8799], ["Si", 0.9639, 0.3995, 0.8895], ["O", 0.0468, 0.8015, 0.8057], ["O", 0.9162, 0.9366, 0.8677], ["Si", 0.2055, 0.1798, 0.6508], ["N", 0.4671, 0.4568, 0.9604], ["N", 0.3393, 0.1863, 0.8221], ["Si", 0.4659, 0.2496, 0.8008], ["Si", 0.3497, 0.1359, 0.7473], ["N", 0.1619, 0.2984, 0.9582], ["Si", 0.941, 0.1557, 0.7038], ["Si", 0.1403, 0.5777, 0.7498], ["Si", 0.7239, 0.706, 0.6497], ["O", 0.6831, 0.3668, 0.961], ["N", 0.8326, 0.069, 0.8315], ["Si", 0.894, 0.7557, 0.7921], ["O", 0.9794, 0.1045, 0.9134], ["Si", 0.3192, 0.4534, 0.947], ["O", 0.904, 0.3896, 0.6871], ["Si", 0.8206, 0.5243, 0.7506], ["Si", 0.8556, 0.9614, 0.897], ["Si", 0.0505, 0.1427, 0.9446], ["Si", 0.0026, 0.6717, 0.9513], ["Si", 0.8232, 0.3568, 0.9483], ["O", 0.1463, 0.8412, 0.6373], ["N", 0.5537, 0.5693, 0.6439], ["O", 0.0939, 0.2952, 0.6977], ["N", 0.8101, 0.176, 0.7191], ["Zr", 0.8358, 0.5622, 0.8916], ["N", 0.71, 0.3692, 0.7304], ["O", 0.9051, 0.4585, 0.8642], ["N", 0.4137, 0.1878, 0.9532], ["N", 0.6169, 0.1896, 0.6851], ["Zr", 0.7869, 0.4515, 0.827], ["O", 0.697, 0.1977, 0.8603], ["Si", 0.4452, 0.8946, 0.6584], ["O", 0.2439, 0.7936, 0.8345], ["O", 0.2071, 0.4982, 0.7332], ["Zr", 0.3716, 0.7322, 0.821], ["N", 0.9615, 0.4901, 0.7437], ["O", 0.788, 0.7364, 0.6823], ["O", 0.4412, 0.4518, 0.8648], ["O", 0.1718, 0.2292, 0.8619], ["O", 0.4331, 0.7688, 0.9043], ["O", 0.9721, 0.6413, 0.6806], ["O", 0.5145, 0.7829, 0.8504], ["O", 0.8304, 0.2273, 0.9619], ["Si", 0.1971, 0.1552, 0.8361], ["O", 0.9566, 0.5044, 0.9633], ["Si", 0.6191, 0.9654, 0.7664], ["O", 0.0067, 0.4988, 0.6368], ["Si", 0.0769, 0.7301, 0.8329], ["N", 0.8096, 0.5777, 0.7849], ["O", 0.436, 0.1807, 0.7185], ["O", 0.2364, 0.7464, 0.7433], ["O", 0.0433, 0.8505, 0.7114], ["N", 0.8492, 0.3911, 0.9139], ["Si", 0.6458, 0.183, 0.6496], ["Si", 0.8426, 0.8303, 0.9507], ["Si", 0.213, 0.4633, 0.7], ["O", 0.6207, 0.2918, 0.8075], ["O", 0.3839, 0.7582, 0.6391], ["O", 0.0802, 0.1707, 0.6295], ["N", 0.9581, 0.0365, 0.7231], ["O", 0.9279, 0.8612, 0.7654], ["N", 0.5364, 0.982, 0.7359], ["N", 0.3062, 0.1217, 0.6354], ["Si", 0.5519, 0.1399, 0.88], ["O", 0.8246, 0.6379, 0.7284], ["O", 0.3167, 0.9366, 0.9189], ["Si", 0.0932, 0.0139, 0.7117], ["Si", 0.897, 0.9541, 0.8342], ["Si", 0.7462, 0.9894, 0.6568], ["O", 0.5699, 0.1437, 0.9144], ["O", 0.9426, 0.2534, 0.8757], ["O", 0.3175, 0.4405, 0.9133]]}, "structure_after_r2scan": {"lattice_angstrom": [[9.567, 5.524, 0.0], [-9.567, 5.524, 0.0], [0.0, 0.0, 46.918]], "sites_fractional": [["Ga", 0.0009, 0.5042, 0.5989], ["Ga", 0.1622, 0.8363, 0.5987], ["Ga", 0.0088, 0.0181, 0.597], ["Ga", 0.1619, 0.3224, 0.5975], ["Ga", 0.3373, 0.6786, 0.6014], ["Ga", 0.3369, 0.1625, 0.5975], ["Ga", 0.504, 0.5088, 0.6033], ["Ga", 0.6737, 0.8365, 0.5975], ["Ga", 0.4998, 0.0017, 0.5939], ["Ga", 0.669, 0.3412, 0.5964], ["Ga", 0.8348, 0.6715, 0.5956], ["Ga", 0.8276, 0.1677, 0.5973], ["N", 0.1684, 0.6706, 0.5857], ["N", 0.332, 0.9957, 0.5827], ["N", 0.1781, 0.1723, 0.5812], ["N", 0.3303, 0.5027, 0.589], ["N", 0.5052, 0.8361, 0.5843], ["N", 0.4995, 0.3399, 0.5859], ["N", 0.6629, 0.6668, 0.5834], ["N", 0.8373, 0.0081, 0.584], ["N", 0.6663, 0.1709, 0.5828], ["N", 0.8373, 0.5043, 0.5835], ["N", 0.0006, 0.8443, 0.5843], ["N", 0.9989, 0.333, 0.5859], ["Ga", 0.1675, 0.6676, 0.5437], ["Ga", 0.3321, 0.9993, 0.5419], ["Ga", 0.1683, 0.1672, 0.5412], ["Ga", 0.334, 0.5009, 0.5446], ["Ga", 0.5005, 0.8327, 0.5427], ["Ga", 0.4992, 0.335, 0.5437], ["Ga", 0.6651, 0.6658, 0.5427], ["Ga", 0.8338, 0.0008, 0.5425], ["Ga", 0.667, 0.1675, 0.5417], ["Ga", 0.8341, 0.5005, 0.5423], ["Ga", 0.0005, 0.8354, 0.5428], ["Ga", 0.9999, 0.3334, 0.5431], ["N", 0.0, 0.5, 0.529], ["N", 0.1667, 0.8333, 0.529], ["N", 0.0, 0.0, 0.529], ["N", 0.1667, 0.3333, 0.529], ["N", 0.3333, 0.6667, 0.529], ["N", 0.3333, 0.1667, 0.529], ["N", 0.5, 0.5, 0.529], ["N", 0.6667, 0.8333, 0.529], ["N", 0.5, 0.0, 0.529], ["N", 0.6667, 0.3333, 0.529], ["N", 0.8333, 0.6667, 0.529], ["N", 0.8333, 0.1667, 0.529], ["Ga", 0.0, 0.5, 0.4873], ["Ga", 0.1667, 0.8333, 0.4873], ["Ga", 0.0, 0.0, 0.4873], ["Ga", 0.1667, 0.3333, 0.4873], ["Ga", 0.3333, 0.6667, 0.4873], ["Ga", 0.3333, 0.1667, 0.4873], ["Ga", 0.5, 0.5, 0.4873], ["Ga", 0.6667, 0.8333, 0.4873], ["Ga", 0.5, 0.0, 0.4873], ["Ga", 0.6667, 0.3333, 0.4873], ["Ga", 0.8333, 0.6667, 0.4873], ["Ga", 0.8333, 0.1667, 0.4873], ["N", 0.1667, 0.6667, 0.4737], ["N", 0.3333, 1.0, 0.4737], ["N", 0.1667, 0.1667, 0.4737], ["N", 0.3333, 0.5, 0.4737], ["N", 0.5, 0.8333, 0.4737], ["N", 0.5, 0.3333, 0.4737], ["N", 0.6667, 0.6667, 0.4737], ["N", 0.8333, 1.0, 0.4737], ["N", 0.6667, 0.1667, 0.4737], ["N", 0.8333, 0.5, 0.4737], ["N", 0.0, 0.8333, 0.4737], ["N", 1.0, 0.3333, 0.4737], ["Ga", 0.1667, 0.6667, 0.4319], ["Ga", 0.3333, 1.0, 0.4319], ["Ga", 0.1667, 0.1667, 0.4319], ["Ga", 0.3333, 0.5, 0.4319], ["Ga", 0.5, 0.8333, 0.4319], ["Ga", 0.5, 0.3333, 0.4319], ["Ga", 0.6667, 0.6667, 0.4319], ["Ga", 0.8333, 1.0, 0.4319], ["Ga", 0.6667, 0.1667, 0.4319], ["Ga", 0.8333, 0.5, 0.4319], ["Ga", 0.0, 0.8333, 0.4319], ["Ga", 1.0, 0.3333, 0.4319], ["N", 0.0, 0.5, 0.4183], ["N", 0.1667, 0.8333, 0.4183], ["N", 0.0, 0.0, 0.4183], ["N", 0.1667, 0.3333, 0.4183], ["N", 0.3333, 0.6667, 0.4183], ["N", 0.3333, 0.1667, 0.4183], ["N", 0.5, 0.5, 0.4183], ["N", 0.6667, 0.8333, 0.4183], ["N", 0.5, 0.0, 0.4183], ["N", 0.6667, 0.3333, 0.4183], ["N", 0.8333, 0.6667, 0.4183], ["N", 0.8333, 0.1667, 0.4183], ["Ga", 0.0, 0.5, 0.3766], ["Ga", 0.1667, 0.8333, 0.3766], ["Ga", 0.0, 0.0, 0.3766], ["Ga", 0.1667, 0.3333, 0.3766], ["Ga", 0.3333, 0.6667, 0.3766], ["Ga", 0.3333, 0.1667, 0.3766], ["Ga", 0.5, 0.5, 0.3766], ["Ga", 0.6667, 0.8333, 0.3766], ["Ga", 0.5, 0.0, 0.3766], ["Ga", 0.6667, 0.3333, 0.3766], ["Ga", 0.8333, 0.6667, 0.3766], ["Ga", 0.8333, 0.1667, 0.3766], ["N", 0.1667, 0.6667, 0.3629], ["N", 0.3333, 1.0, 0.3629], ["N", 0.1667, 0.1667, 0.3629], ["N", 0.3333, 0.5, 0.3629], ["N", 0.5, 0.8333, 0.3629], ["N", 0.5, 0.3333, 0.3629], ["N", 0.6667, 0.6667, 0.3629], ["N", 0.8333, 1.0, 0.3629], ["N", 0.6667, 0.1667, 0.3629], ["N", 0.8333, 0.5, 0.3629], ["N", 0.0, 0.8333, 0.3629], ["N", 1.0, 0.3333, 0.3629], ["H", 0.3333, 1.0, 0.3412], ["H", 0.1667, 0.1667, 0.3412], ["H", 0.3333, 0.5, 0.3412], ["H", 0.5, 0.8333, 0.3412], ["H", 0.6667, 0.6667, 0.3412], ["H", 0.6667, 0.1667, 0.3412], ["H", 0.8333, 0.5, 0.3412], ["H", 0.0, 0.8333, 0.3412], ["H", 1.0, 0.3333, 0.3412], ["Ga", 0.9994, 0.4996, 0.0031], ["Ga", 0.1681, 0.8288, 0.0007], ["Ga", 0.0016, 0.9979, 0.0017], ["Ga", 0.162, 0.3225, 0.9996], ["Ga", 0.3264, 0.6535, 0.998], ["Ga", 0.344, 0.1683, 0.9946], ["Ga", 0.4964, 0.4959, 0.9995], ["Ga", 0.6664, 0.8309, 0.0009], ["Ga", 0.4943, 0.9926, 0.9988], ["Ga", 0.6642, 0.3334, 0.0023], ["Ga", 0.8312, 0.6658, 0.0013], ["Ga", 0.8288, 0.1697, 0.9998], ["N", 0.1685, 0.6604, 0.015], ["N", 0.3326, 0.0001, 0.0127], ["N", 0.1737, 0.163, 0.0126], ["N", 0.328, 0.4917, 0.0136], ["N", 0.4944, 0.8251, 0.0119], ["N", 0.4987, 0.3309, 0.0139], ["N", 0.6631, 0.6617, 0.0143], ["N", 0.8325, 0.0042, 0.0138], ["N", 0.6598, 0.1623, 0.0133], ["N", 0.8314, 0.4988, 0.0151], ["N", 0.0009, 0.8314, 0.0149], ["N", 0.9995, 0.3313, 0.0136], ["Ga", 0.1679, 0.6663, 0.0559], ["Ga", 0.3332, 0.0014, 0.0544], ["Ga", 0.1692, 0.1665, 0.0546], ["Ga", 0.3326, 0.4993, 0.0549], ["Ga", 0.4985, 0.8319, 0.0545], ["Ga", 0.4985, 0.3325, 0.0551], ["Ga", 0.6659, 0.6654, 0.0555], ["Ga", 0.8332, 0.001, 0.0553], ["Ga", 0.6653, 0.1655, 0.0552], ["Ga", 0.8328, 0.5003, 0.0563], ["Ga", 0.0005, 0.8333, 0.0558], ["Ga", 0.0005, 0.3328, 0.0554], ["N", 0.0, 0.5, 0.069], ["N", 0.1667, 0.8333, 0.069], ["N", 0.0, 0.0, 0.069], ["N", 0.1667, 0.3333, 0.069], ["N", 0.3333, 0.6667, 0.069], ["N", 0.3333, 0.1667, 0.069], ["N", 0.5, 0.5, 0.069], ["N", 0.6667, 0.8333, 0.069], ["N", 0.5, 0.0, 0.069], ["N", 0.6667, 0.3333, 0.069], ["N", 0.8333, 0.6667, 0.069], ["N", 0.8333, 0.1667, 0.069], ["Ga", 0.0, 0.5, 0.1107], ["Ga", 0.1667, 0.8333, 0.1107], ["Ga", 0.0, 0.0, 0.1107], ["Ga", 0.1667, 0.3333, 0.1107], ["Ga", 0.3333, 0.6667, 0.1107], ["Ga", 0.3333, 0.1667, 0.1107], ["Ga", 0.5, 0.5, 0.1107], ["Ga", 0.6667, 0.8333, 0.1107], ["Ga", 0.5, 0.0, 0.1107], ["Ga", 0.6667, 0.3333, 0.1107], ["Ga", 0.8333, 0.6667, 0.1107], ["Ga", 0.8333, 0.1667, 0.1107], ["N", 0.1667, 0.6667, 0.1244], ["N", 0.3333, 1.0, 0.1244], ["N", 0.1667, 0.1667, 0.1244], ["N", 0.3333, 0.5, 0.1244], ["N", 0.5, 0.8333, 0.1244], ["N", 0.5, 0.3333, 0.1244], ["N", 0.6667, 0.6667, 0.1244], ["N", 0.8333, 1.0, 0.1244], ["N", 0.6667, 0.1667, 0.1244], ["N", 0.8333, 0.5, 0.1244], ["N", 0.0, 0.8333, 0.1244], ["N", 1.0, 0.3333, 0.1244], ["Ga", 0.1667, 0.6667, 0.1661], ["Ga", 0.3333, 1.0, 0.1661], ["Ga", 0.1667, 0.1667, 0.1661], ["Ga", 0.3333, 0.5, 0.1661], ["Ga", 0.5, 0.8333, 0.1661], ["Ga", 0.5, 0.3333, 0.1661], ["Ga", 0.6667, 0.6667, 0.1661], ["Ga", 0.8333, 1.0, 0.1661], ["Ga", 0.6667, 0.1667, 0.1661], ["Ga", 0.8333, 0.5, 0.1661], ["Ga", 0.0, 0.8333, 0.1661], ["Ga", 1.0, 0.3333, 0.1661], ["N", 0.0, 0.5, 0.1797], ["N", 0.1667, 0.8333, 0.1797], ["N", 0.0, 0.0, 0.1797], ["N", 0.1667, 0.3333, 0.1797], ["N", 0.3333, 0.6667, 0.1797], ["N", 0.3333, 0.1667, 0.1797], ["N", 0.5, 0.5, 0.1797], ["N", 0.6667, 0.8333, 0.1797], ["N", 0.5, 0.0, 0.1797], ["N", 0.6667, 0.3333, 0.1797], ["N", 0.8333, 0.6667, 0.1797], ["N", 0.8333, 0.1667, 0.1797], ["Ga", 0.0, 0.5, 0.2214], ["Ga", 0.1667, 0.8333, 0.2214], ["Ga", 0.0, 0.0, 0.2214], ["Ga", 0.1667, 0.3333, 0.2214], ["Ga", 0.3333, 0.6667, 0.2214], ["Ga", 0.3333, 0.1667, 0.2214], ["Ga", 0.5, 0.5, 0.2214], ["Ga", 0.6667, 0.8333, 0.2214], ["Ga", 0.5, 0.0, 0.2214], ["Ga", 0.6667, 0.3333, 0.2214], ["Ga", 0.8333, 0.6667, 0.2214], ["Ga", 0.8333, 0.1667, 0.2214], ["N", 0.1667, 0.6667, 0.2351], ["N", 0.3333, 1.0, 0.2351], ["N", 0.1667, 0.1667, 0.2351], ["N", 0.3333, 0.5, 0.2351], ["N", 0.5, 0.8333, 0.2351], ["N", 0.5, 0.3333, 0.2351], ["N", 0.6667, 0.6667, 0.2351], ["N", 0.8333, 1.0, 0.2351], ["N", 0.6667, 0.1667, 0.2351], ["N", 0.8333, 0.5, 0.2351], ["N", 0.0, 0.8333, 0.2351], ["N", 1.0, 0.3333, 0.2351], ["H", 0.3333, 1.0, 0.2568], ["H", 0.1667, 0.1667, 0.2568], ["H", 0.3333, 0.5, 0.2568], ["H", 0.5, 0.8333, 0.2568], ["H", 0.6667, 0.6667, 0.2568], ["H", 0.6667, 0.1667, 0.2568], ["H", 0.8333, 0.5, 0.2568], ["H", 0.0, 0.8333, 0.2568], ["H", 1.0, 0.3333, 0.2568], ["Zr", 0.247, 0.4227, 0.8726], ["Si", 0.8429, 0.1444, 0.7986], ["N", 0.4412, 0.8333, 0.7817], ["O", 0.7495, 0.123, 0.6377], ["O", 0.3548, 0.4934, 0.6936], ["O", 0.4968, 0.0248, 0.6349], ["Si", 0.8863, 0.7016, 0.6995], ["Si", 0.6152, 0.0534, 0.7063], ["O", 0.9751, 0.7109, 0.8603], ["O", 0.6959, 0.8228, 0.9632], ["O", 0.1589, 0.5532, 0.7829], ["O", 0.318, 0.9865, 0.7636], ["N", 0.5857, 0.9358, 0.6779], ["O", 0.8156, 0.6628, 0.6333], ["Si", 0.7776, 0.1178, 0.8618], ["O", 0.0223, 0.6734, 0.9169], ["Si", 0.2237, 0.9665, 0.6573], ["Zr", 0.2505, 0.7484, 0.9266], ["N", 0.1572, 0.7712, 0.9633], ["O", 0.8173, 0.8277, 0.9159], ["O", 0.5169, 0.3846, 0.687], ["Si", 0.5381, 0.4027, 0.8768], ["Si", 0.5595, 0.2861, 0.7049], ["O", 0.323, 0.9188, 0.6755], ["N", 0.7019, 0.9783, 0.8858], ["O", 0.1772, 0.0851, 0.7379], ["N", 0.2113, 0.4999, 0.8325], ["O", 0.4624, 0.9732, 0.87], ["O", 0.4689, 0.9719, 0.96], ["O", 0.0401, 0.0303, 0.8219], ["O", 0.9964, 0.5562, 0.8192], ["N", 0.9794, 0.9938, 0.9613], ["O", 0.9309, 0.314, 0.8055], ["N", 0.1459, 0.048, 0.678], ["Si", 0.4332, 0.0629, 0.9376], ["O", 0.4064, 0.2534, 0.7693], ["Si", 0.996, 0.5161, 0.67], ["O", 0.148, 0.5447, 0.682], ["O", 0.8011, 0.7997, 0.816], ["N", 0.6857, 0.491, 0.8557], ["Si", 0.8318, 0.3387, 0.72], ["O", 0.7022, 0.8905, 0.7578], ["Si", 0.5309, 0.3667, 0.9429], ["O", 0.2878, 0.3366, 0.6523], ["Si", 0.3577, 0.8678, 0.7543], ["N", 0.8604, 0.6971, 0.9607], ["O", 0.694, 0.0967, 0.7832], ["O", 0.6616, 0.3119, 0.6347], ["Si", 0.4321, 0.4478, 0.6694], ["O", 0.2998, 0.5932, 0.9582], ["O", 0.4709, 0.2309, 0.8723], ["N", 0.6046, 0.4397, 0.9105], ["O", 0.8736, 0.0625, 0.6739], ["N", 0.7157, 0.8473, 0.6368], ["Si", 0.8721, 0.9656, 0.7558], ["O", 0.1171, 0.4874, 0.8941], ["O", 0.9311, 0.1006, 0.7777], ["Si", 0.0756, 0.4664, 0.8116], ["Si", 0.5191, 0.8669, 0.8797], ["Si", 0.9518, 0.3887, 0.8886], ["O", 0.0284, 0.7902, 0.806], ["O", 0.9002, 0.9315, 0.8674], ["Si", 0.1898, 0.1674, 0.6507], ["N", 0.4623, 0.4591, 0.9601], ["N", 0.3227, 0.1631, 0.8235], ["Si", 0.4444, 0.2301, 0.8009], ["Si", 0.3289, 0.1207, 0.7475], ["N", 0.1556, 0.2994, 0.9578], ["Si", 0.9224, 0.1427, 0.7041], ["Si", 0.1207, 0.5643, 0.7496], ["Si", 0.7089, 0.6957, 0.6499], ["O", 0.6793, 0.3689, 0.9607], ["N", 0.8116, 0.0571, 0.8305], ["Si", 0.8754, 0.743, 0.7922], ["O", 0.9656, 0.1034, 0.9133], ["Si", 0.3138, 0.4551, 0.9465], ["O", 0.8845, 0.3754, 0.687], ["Si", 0.8016, 0.5116, 0.7506], ["Si", 0.8418, 0.9594, 0.8968], ["Si", 0.0407, 0.144, 0.9441], ["Si", 0.994, 0.6723, 0.9512], ["Si", 0.8186, 0.3575, 0.9479], ["O", 0.1343, 0.8324, 0.6371], ["N", 0.5391, 0.5584, 0.644], ["O", 0.0762, 0.2818, 0.698], ["N", 0.791, 0.1628, 0.7192], ["Zr", 0.8312, 0.5586, 0.8903], ["N", 0.6913, 0.3575, 0.73], ["O", 0.8956, 0.4512, 0.8636], ["N", 0.4112, 0.1907, 0.9537], ["N", 0.599, 0.1771, 0.6851], ["Zr", 0.7692, 0.4345, 0.8261], ["O", 0.6816, 0.1926, 0.8591], ["Si", 0.4313, 0.8849, 0.6582], ["O", 0.2284, 0.7783, 0.8339], ["O", 0.1901, 0.485, 0.7335], ["Zr", 0.3528, 0.7129, 0.8203], ["N", 0.9421, 0.476, 0.7436], ["O", 0.7703, 0.7252, 0.6826], ["O", 0.4327, 0.4497, 0.8637], ["O", 0.1625, 0.2183, 0.8627], ["O", 0.424, 0.7715, 0.9055], ["O", 0.951, 0.6266, 0.6805], ["O", 0.4901, 0.7699, 0.8512], ["O", 0.8257, 0.2289, 0.9622], ["Si", 0.1813, 0.1409, 0.8365], ["O", 0.9509, 0.5061, 0.9631], ["Si", 0.598, 0.9486, 0.7658], ["O", 0.9906, 0.487, 0.6369], ["Si", 0.0619, 0.719, 0.8326], ["N", 0.7913, 0.5657, 0.7847], ["O", 0.4181, 0.1653, 0.7192], ["O", 0.2144, 0.7324, 0.7427], ["O", 0.0264, 0.8375, 0.711], ["N", 0.8417, 0.3867, 0.9134], ["Si", 0.6317, 0.1729, 0.6498], ["Si", 0.835, 0.8322, 0.9507], ["Si", 0.1939, 0.4498, 0.7004], ["O", 0.6015, 0.2775, 0.8064], ["O", 0.3702, 0.7492, 0.6388], ["O", 0.0628, 0.1517, 0.6293], ["N", 0.9381, 0.0213, 0.7229], ["O", 0.9111, 0.8502, 0.7657], ["N", 0.5161, 0.9648, 0.7352], ["N", 0.294, 0.1124, 0.6356], ["Si", 0.5385, 0.1357, 0.8796], ["O", 0.807, 0.6262, 0.7285], ["O", 0.3048, 0.9428, 0.9185], ["Si", 0.0742, 0.0003, 0.7115], ["Si", 0.8791, 0.9453, 0.8338], ["Si", 0.7313, 0.9789, 0.6568], ["O", 0.5615, 0.1405, 0.9141], ["O", 0.9259, 0.2422, 0.8741], ["O", 0.3127, 0.4391, 0.9129]]}, "definitions": "The barrier for holes is the channel's valence edge less the insulator's, and that for electrons is the insulator's conduction edge less the channel's. By our own rule, the glass's valence edge passes over one filled level for every 20 anions, which in oxides usually puts it 0.2 to 0.7 eV under the highest, and with nitrogen can put it further. Its conduction edge passes over up to as many empty levels that are spread over fewer than ten atoms.", "run_times": ["r²SCAN and HSE06 on the channel's crystal (4 atoms): 11 s on 16 vCPUs (Intel Xeon).", "melt, quench and vibrations of the glass with PET-MAD, 6 runs (115 atoms): 2,120 to 2,953 s each on 4 vCPUs (AMD EPYC).", "r²SCAN relaxation of the glass in the DFT code, 5 runs (115 atoms): 186 to 619 s each on 16 vCPUs (Intel Xeon).", "levels of the glass in the DFT code, once with HSE06 and twice with dielectric-dependent PBE0, 5 runs (115 atoms): 243 to 343 s each on 16 vCPUs (Intel Xeon).", "r²SCAN relaxation of the glass in the DFT code, with no result: 742 s on 16 vCPUs (Intel Xeon).", "melt and quench of the insulator on the channel with PET-MAD, 10 runs (302 atoms): 1,487 to 3,063 s each on 16 vCPUs (AMD EPYC).", "r²SCAN relaxation of the stack in the DFT code, 10 runs (392 atoms): 412 to 1,457 s each on 16 vCPUs (Intel Xeon)."]}